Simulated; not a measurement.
{"formula": "Cs2Ac2Ti3O10", "space_group": "I4/mmm", "property": "spin–orbit splittings at the band edges", "method": {"name": "r²SCAN with spin–orbit coupling", "program": "dft", "known_error": "In our tests on 11 semiconductors with no atom heavier than tellurium, r²SCAN's split-off energies were typically 5% under the measured ones (in Carrier and Wei, arXiv:cond-mat/0403409), while its gaps are usually too narrow, and its spin splittings have had only one test against measurement (Sakano et al., arXiv:1205.3005)."}, "notes": ["The bands, and so the gap, were made self-consistent with spin–orbit coupling, with no atom moved.", "The crystal has an inversion, which with time reversal keeps every level twofold, so no band's spins are split.", "Coordinates of k are in the reciprocal axes of the conventional cell.", "The remaining notes are on the crystal's structure and ground state.", "The gap in r²SCAN is typically 20 to 30% too narrow, by our tests."], "structure": {"cell": {"a": 3.961, "c": 32.375}, "sites": [["Cs", "4e", 0, 0, 0.295], ["Ac", "4e", 0, 0, 0.4337], ["Ti", "2a", 0, 0, 0], ["Ti", "4e", 0, 0, 0.1304], ["O", "4c", 0, 0.5, 0], ["O", "4e", 0, 0, 0.0592], ["O", "4e", 0, 0, 0.184], ["O", "8g", 0, 0.5, 0.1192]], "relaxed_in": "r²SCAN", "starting_structure": "a guess, made by putting other elements into another crystal's structure, and relaxing or resizing it with learned potentials"}, "values": {"r²SCAN_gap_without_the_coupling_eV": 2.35, "r²SCAN_gap_with_the_coupling_eV": 2.34, "valence_top_at": "zone-boundary point k = (0.5, 0.5, 0)", "conduction_bottom_at": "near k = (0, 0, 0.29)", "valence_spin_splitting_meV": 0, "valence_spin_splitting_coefficient_α_eV_Å": 0, "conduction_spin_splitting_meV": 0, "conduction_spin_splitting_coefficient_α_eV_Å": 0}, "ground_state": {"method": "r²SCAN", "program": "dft", "energy_above_hull_meV_per_atom": 0, "magnetic_order": "none"}, "notes_on_the_results": {"notes": ["Without the coupling, neither edge is a threefold level that lies clear of the other bands, so no split-off energy is given."]}, "run_times": {"this_property": ["r²SCAN+SOC single point with band energies (17 atoms, 49 k-points, with a search for the band edges over many further k-points): 3.4 min on 16 vCPUs (AMD EPYC)."]}}